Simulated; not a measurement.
{"formula": "C16H17NSi", "space_group": "P2_1/m", "property": "spin–orbit splittings at the band edges", "method": {"name": "r²SCAN with spin–orbit coupling", "program": "dft", "known_error": "In our tests on 11 semiconductors with no atom heavier than tellurium, r²SCAN's split-off energies were typically 5% under the measured ones (in Carrier and Wei, arXiv:cond-mat/0403409), while its gaps are usually too narrow, and its spin splittings have had only one test against measurement (Sakano et al., arXiv:1205.3005)."}, "notes": ["The bands, and so the gap, were made self-consistent with spin–orbit coupling, with no atom moved.", "The crystal has an inversion, which with time reversal keeps every level twofold, so no band's spins are split.", "Coordinates of k are in the reciprocal axes of the conventional cell.", "The remaining notes are on the crystal's structure and ground state.", "In a crystal of molecules, the gap in r²SCAN+rVV10 was typically 35 to 45% narrower than by G₀W₀ in our tests."], "structure": {"cell": {"a": 9.048, "b": 6.9, "c": 10.465, "beta": 96.29}, "sites": [["N", "2e", 0.2523, 0.25, 0.4189], ["H", "2e", 0.0448, 0.25, 0.9719], ["H", "2e", 0.0725, 0.25, 0.738], ["H", "2e", 0.3486, 0.25, 0.7381], ["H", "2e", 0.4548, 0.25, 0.5289], ["H", "2e", 0.4442, 0.25, 0.9885], ["H", "2e", 0.653, 0.25, 0.1662], ["H", "2e", 0.6717, 0.25, 0.3987], ["H", "2e", 0.7733, 0.25, 0.9643], ["H", "2e", 0.8215, 0.25, 0.6101], ["H", "4f", 0.2783, 0.1214, 0.9443], ["H", "4f", 0.311, 0.582, 0.2643], ["H", "4f", 0.4731, 0.0468, 0.317], ["H", "4f", 0.4493, 0.5499, 0.1595], ["Si", "2e", 0.2973, 0.25, 0.1718], ["C", "2e", -0.004, 0.25, 0.0619], ["C", "2e", 0.0177, 0.25, 0.2924], ["C", "2e", 0.0326, 0.25, 0.531], ["C", "2e", 0.0881, 0.25, 0.1774], ["C", "2e", 0.1036, 0.25, 0.4167], ["C", "2e", 0.1233, 0.25, 0.6487], ["C", "2e", 0.2755, 0.25, 0.6492], ["C", "2e", 0.3348, 0.25, 0.5311], ["C", "2e", 0.3241, 0.25, -0.0048], ["C", "2e", 0.7733, 0.25, 0.1687], ["C", "2e", 0.7922, 0.25, 0.4055], ["C", "2e", 0.8404, 0.25, 0.0569], ["C", "2e", 0.8603, 0.25, 0.2886], ["C", "2e", 0.8744, 0.25, 0.522], ["C", "4f", 0.3921, 0.0203, 0.2337]], "relaxed_in": "r²SCAN+rVV10", "starting_structure": "a measured one from the Crystallography Open Database"}, "values": {"r²SCAN_gap_without_the_coupling_eV": 3.08, "r²SCAN_gap_with_the_coupling_eV": 3.08, "valence_top_at": "zone-boundary point k = (0.5, 0, −0.5)", "conduction_bottom_at": "Γ", "valence_spin_splitting_meV": 0, "valence_spin_splitting_coefficient_α_eV_Å": 0, "conduction_spin_splitting_meV": 0, "conduction_spin_splitting_coefficient_α_eV_Å": 0}, "ground_state": {"method": "r²SCAN+rVV10", "program": "dft", "energy_above_hull_meV_per_atom": 168, "magnetic_order": "none"}, "notes_on_the_results": {"notes": ["Without the coupling, neither edge is a threefold level that lies clear of the other bands, so no split-off energy is given."]}, "run_times": {"this_property": ["r²SCAN single point, 2 runs (70 atoms): 7 s (18 k-points) and 14 s (72 k-points) on 16 vCPUs (AMD EPYC).", "r²SCAN single point with band energies, 2 runs (70 atoms, 18 k-points): 13 s (bands at 20 k-points) and 21 s (bands at 45 k-points) on 16 vCPUs (AMD EPYC).", "r²SCAN+SOC single point with band energies (70 atoms, 18 k-points, with a search for the band edges over many further k-points): 31 s on 16 vCPUs (AMD EPYC).", "Together these used 23 vCPU-minutes."]}}